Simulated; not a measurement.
{"material": "amorphous SiO₂/largely crystalline HfO₂ with an oxide layer of 50% Ge and 50% Nb", "family": "dipole layers between amorphous silica and largely crystalline hafnia", "design": {"dopant": "Nb", "codopant": "Ge", "share": 50}, "added_cations_1e14_per_cm2": {"Ge": 3.63, "Nb": 3.63}, "method": "Learned potentials made this structure. NEP89 quenched the two films, and PET-MAD relaxed them, and then, with every mass set to 25 u, melted the middle of the stack at 5000 K, held it at 3200 K for 4.5 ps, cooled it to 1400 K in 9 ps and then to 100 K, and relaxed it. r²SCAN at 500 eV (PAW, Γ point, dipole correction) then relaxed it for up to 12 steps, towards 0.12 eV/Å. Atoms tagged 0 stayed where the potentials put them, and those tagged 2 moved as one body. The undoped stacks' and crystalline oxides' values were calculated beforehand in the DFT code, with the same PAW files. A threshold shift is the vacuum step of a blank, which is the same stack with a layer of HfO₂, less this stack's.", "check_against_measurements": "This method missed its check: for six elements, differences between mean shifts were 0.32 V off, where 0.25 was allowed and predicting no change gives 0.44. That supports a large change's direction, and not its size. The other quantities are unchecked. No measured shift was compared for Ge. No measured shift was compared for Nb.", "limits": "There is no silicon channel, gate metal or fixed charge, and the layer was put at the interface by hand. The potentials have no explicit long-range electrostatics. PET-MAD's energies favour large dipoles more than r²SCAN's do, so it probably exaggerates differences between layers. The slab's free faces can set its gap. The melt's height is fixed by an assumed volume for each oxide, which the added thickness mostly repeats.", "note": "This is one small glass. Its step scatters from glass to glass by 0.6 to 1.2 V, depending on the layer, so only the mean of many is a prediction. A state's shares are as the DFT code divides it among the atoms, and another division would give other shares.", "zero_of_the_shifts": "The blank only adds HfO₂ to HfO₂, which should shift nothing, yet its vacuum step lies 0.26 ± 0.05 V from that of the stack with no layer, for an unknown cause. So the zero of these shifts is unsure by about that much, and those from the blank were mostly more negative than the measured ones. This layer's mean shift is negative from the blank and positive from the stack with no layer, so the calculation doesn't show which way it moves a threshold.", "threshold_shift_of_all_cells_V": {"mean": -0.135, "standard_error": 0.064, "cells": 125, "mean_from_the_stack_with_no_layer": 0.124}, "r2SCAN": {"vacuum_step_hafnia_less_silica_eV": -2.007, "slab_gap_eV": 3.387, "highest_filled_state_shares": {"O": 0.95, "Si": 0.03, "Hf": 0.01, "Nb": 0.0, "Ge": 0.0}, "lowest_empty_state_shares": {"O": 0.34, "Si": 0.01, "Hf": 0.04, "Nb": 0.6, "Ge": 0.01}, "threshold_shift_V": 1.239, "largest_force_left_eV_per_angstrom": 0.115, "dopants": {"Ge": {"effective_coordination_number": 4.18, "oxygen_bond_angstrom": 1.784, "share_of_its_oxygens_on_Si": 0.06, "share_of_its_oxygens_on_Hf": 0.69}, "Nb": {"effective_coordination_number": 4.49, "oxygen_bond_angstrom": 1.917, "share_of_its_oxygens_on_Si": 0.17, "share_of_its_oxygens_on_Hf": 0.61}}, "Si_O_Si_bridges": 45, "oxygens_on_one_Si": 6, "O_O_bonds": 0}, "structure_from_the_learned_potentials": {"cell_angstrom": [10.5, 10.5, 30.0], "elements": "O Si Si O O Si Si O O Si O O O O O O Si Si O O O O O Si O O O O O Si O O Si Si Si O O O O O Si O Si O O Si O Si O O O O O O Si Si Si O Si O Si O O O O O Si Si Si O O O O O Hf O O O O O Hf O Hf O Hf O O O O Hf O O O O O Hf O Hf Hf O Hf O O Hf Hf O O O O Hf O O Hf O O Hf Hf O Hf Hf O Hf Hf O O O Hf O O O O Hf O Hf O O Hf Hf O O O O O O O Nb O O Ge O O O O O O O O Ge Nb Nb O O O O Ge Nb O O Ge O", "tags": "10001001011011011111001100001111101001110010110010011001110010110010011122221221212122121122222112222121121211221221121211111121211221122211111111111111111111111111111111", "positions_angstrom": [[2.743, 1.881, 10.608], [0.858, 0.258, 6.847], [0.683, 7.931, 6.499], [0.767, 7.976, 8.129], [6.931, 2.896, 12.775], [5.648, 7.048, 6.754], [1.409, 3.101, 6.912], [5.235, 6.856, 13.306], [6.904, 7.275, 5.701], [2.763, 1.612, 12.209], [10.1, 9.535, 12.842], [8.52, 2.298, 8.375], [4.16, 2.247, 12.79], [4.09, 8.191, 17.376], [2.857, 6.079, 8.219], [2.566, 10.499, 12.437], [1.191, 6.763, 13.933], [5.71, 1.843, 13.069], [9.076, 7.566, 11.463], [1.966, 8.814, 10.41], [10.346, 3.455, 6.654], [1.143, 9.414, 5.965], [1.574, 2.537, 12.799], [9.375, 9.165, 11.462], [4.306, 6.373, 6.098], [8.108, 4.556, 7.153], [7.948, 8.412, 7.786], [8.141, 2.042, 5.901], [8.069, 10.092, 11.439], [7.712, 2.646, 9.713], [8.066, 5.196, 12.057], [4.216, 8.606, 11.705], [5.034, 7.205, 11.714], [8.178, 8.204, 6.165], [6.671, 0.099, 10.903], [1.36, 10.481, 8.37], [1.685, 6.778, 5.971], [3.993, 3.92, 9.232], [6.2, 9.535, 9.756], [1.999, 7.774, 12.901], [8.206, 0.493, 6.455], [6.148, 6.028, 7.902], [8.348, 3.616, 12.321], [6.993, 0.261, 7.55], [8.095, 3.93, 18.408], [2.629, 8.937, 11.896], [1.627, 2.932, 8.499], [8.802, 3.104, 6.978], [10.057, 9.511, 10.034], [5.395, 8.51, 7.483], [6.852, 3.969, 9.404], [8.761, 2.918, 10.914], [4.173, 6.243, 10.716], [9.749, 0.4, 6.969], [2.838, 5.842, 6.625], [2.584, 3.217, 9.739], [7.991, 6.464, 11.038], [6.529, 7.169, 11.101], [6.639, 9.308, 8.218], [1.596, 1.596, 6.279], [0.709, 3.587, 13.689], [2.412, 4.269, 6.339], [5.849, 0.43, 12.27], [6.684, 1.501, 10.12], [9.667, 7.594, 5.976], [8.064, 9.692, 5.46], [3.341, 5.396, 9.636], [0.899, 9.18, 9.22], [7.376, 5.182, 8.47], [8.303, 6.043, 9.49], [0.121, 4.963, 17.473], [2.074, 4.646, 10.419], [4.542, 6.516, 22.728], [4.212, 8.266, 24.539], [3.064, 10.016, 24.113], [7.021, 4.766, 24.493], [5.817, 10.02, 19.211], [9.465, 8.269, 24.536], [7.064, 10.02, 22.534], [8.37, 1.441, 20.282], [0.4, 1.267, 23.007], [4.895, 9.125, 14.998], [5.657, 4.766, 23.015], [5.975, 8.06, 20.85], [3.067, 3.016, 24.111], [1.769, 4.772, 24.489], [5.771, 1.745, 14.71], [7.07, 6.51, 22.532], [3.521, 2.606, 16.298], [7.36, 10.071, 20.384], [4.54, 3.016, 22.72], [4.538, 10.019, 22.729], [9.791, 6.52, 22.724], [1.768, 1.267, 24.479], [9.464, 4.772, 24.54], [1.939, 10.006, 20.446], [3.809, 6.356, 19.613], [8.32, 6.517, 24.116], [5.655, 1.269, 23.018], [9.462, 1.262, 24.535], [8.318, 3.018, 24.122], [0.61, 9.897, 18.843], [1.814, 3.02, 22.527], [1.806, 2.909, 20.394], [4.746, 4.747, 18.795], [7.07, 3.017, 22.535], [3.598, 3.417, 19.745], [9.79, 3.021, 22.731], [0.57, 1.148, 20.835], [9.99, 1.147, 19.015], [9.784, 10.017, 22.718], [7.023, 8.266, 24.485], [9.289, 9.12, 14.622], [1.814, 10.014, 22.526], [1.819, 6.516, 22.527], [7.179, 3.096, 20.324], [7.407, 6.464, 20.373], [4.209, 1.271, 24.539], [4.533, 8.352, 19.37], [3.066, 6.516, 24.114], [9.177, 6.424, 19.012], [4.479, 1.221, 19.456], [1.975, 6.728, 20.477], [3.032, 5.015, 17.572], [8.563, 4.698, 20.706], [9.538, 8.392, 16.914], [0.405, 4.771, 23.012], [8.298, 3.686, 15.689], [1.771, 8.269, 24.484], [6.421, 6.11, 18.57], [0.602, 8.242, 20.842], [8.318, 10.016, 24.115], [7.021, 1.271, 24.494], [7.353, 5.124, 16.788], [7.374, 1.558, 16.906], [4.211, 4.762, 24.534], [0.404, 8.27, 23.008], [5.653, 8.268, 23.015], [8.406, 8.288, 20.279], [5.9, 1.367, 20.928], [5.913, 4.742, 20.737], [1.899, 1.854, 18.398], [5.767, 2.714, 18.728], [3.163, 8.389, 20.862], [10.283, 7.375, 14.384], [9.792, 8.424, 18.708], [9.624, 3.418, 13.304], [0.983, 3.04, 15.217], [3.999, 9.639, 16.428], [8.668, 10.079, 18.728], [6.68, 6.623, 15.712], [4.816, 0.608, 17.184], [1.133, 4.891, 20.75], [2.009, 6.669, 15.381], [1.1, 5.172, 13.488], [10.188, 1.754, 17.079], [3.354, 10.03, 19.017], [9.597, 4.657, 19.096], [5.671, 2.177, 16.514], [1.613, 6.004, 17.104], [2.47, 0.037, 16.07], [10.439, 3.152, 19.454], [5.635, 4.173, 16.77], [3.068, 1.213, 20.868], [8.837, 2.012, 15.957], [1.91, 1.848, 16.512], [9.085, 0.639, 14.933], [7.485, 8.65, 14.123], [6.026, 7.798, 14.587], [1.267, 7.234, 18.517]]}, "structure_after_r2SCAN": {"cell_angstrom": [10.5, 10.5, 30.0], "elements": "O Si Si O O Si Si O O Si O O O O O O Si Si O O O O O Si O O O O O Si O O Si Si Si O O O O O Si O Si O O Si O Si O O O O O O Si Si Si O Si O Si O O O O O Si Si Si O O O O O Hf O O O O O Hf O Hf O Hf O O O O Hf O O O O O Hf O Hf Hf O Hf O O Hf Hf O O O O Hf O O Hf O O Hf Hf O Hf Hf O Hf Hf O O O Hf O O O O Hf O Hf O O Hf Hf O O O O O O O Nb O O Ge O O O O O O O O Ge Nb Nb O O O O Ge Nb O O Ge O", "tags": "10001001011011011111001100001111101001110010110010011001110010110010011122221221212122121122222112222121121211221221121211111121211221122211111111111111111111111111111111", "positions_angstrom": [[2.804, 1.823, 10.539], [0.858, 0.258, 6.847], [0.683, 7.931, 6.499], [0.767, 7.976, 8.129], [6.881, 2.909, 12.724], [5.648, 7.048, 6.754], [1.409, 3.101, 6.912], [5.185, 6.728, 13.25], [6.904, 7.275, 5.701], [2.752, 1.564, 12.137], [10.118, 9.488, 12.813], [8.52, 2.298, 8.375], [4.116, 2.244, 12.748], [4.036, 8.056, 17.195], [2.857, 6.079, 8.219], [2.574, 10.46, 12.4], [1.158, 6.682, 13.804], [5.671, 1.843, 13.001], [9.06, 7.571, 11.435], [1.979, 8.789, 10.378], [10.346, 3.455, 6.654], [1.143, 9.414, 5.965], [1.514, 2.457, 12.672], [9.367, 9.166, 11.439], [4.306, 6.373, 6.098], [8.108, 4.556, 7.153], [7.948, 8.412, 7.786], [8.141, 2.042, 5.901], [8.065, 10.102, 11.444], [7.705, 2.642, 9.702], [8.078, 5.191, 12.053], [4.221, 8.557, 11.692], [5.023, 7.148, 11.677], [8.178, 8.204, 6.165], [6.67, 0.094, 10.882], [1.36, 10.481, 8.37], [1.685, 6.778, 5.971], [4.014, 3.898, 9.177], [6.206, 9.514, 9.756], [1.98, 7.721, 12.824], [8.206, 0.493, 6.455], [6.148, 6.028, 7.902], [8.324, 3.605, 12.302], [6.993, 0.261, 7.55], [7.993, 3.768, 18.27], [2.636, 8.898, 11.858], [1.627, 2.932, 8.499], [8.802, 3.104, 6.978], [10.058, 9.525, 10.025], [5.395, 8.51, 7.483], [6.852, 3.969, 9.404], [8.749, 2.9, 10.908], [4.173, 6.205, 10.673], [9.749, 0.4, 6.969], [2.838, 5.842, 6.625], [2.626, 3.178, 9.706], [7.992, 6.453, 11.026], [6.523, 7.135, 11.085], [6.639, 9.308, 8.218], [1.596, 1.596, 6.279], [0.7, 3.526, 13.583], [2.412, 4.269, 6.339], [5.812, 0.428, 12.22], [6.68, 1.492, 10.095], [9.667, 7.594, 5.976], [8.064, 9.692, 5.46], [3.344, 5.358, 9.606], [0.899, 9.18, 9.22], [7.376, 5.182, 8.47], [8.313, 6.031, 9.483], [0.002, 4.769, 17.323], [2.115, 4.587, 10.415], [4.46, 6.33, 22.55], [4.13, 8.079, 24.36], [2.981, 9.83, 23.934], [6.938, 4.58, 24.314], [5.742, 9.828, 19.044], [9.383, 8.083, 24.358], [6.981, 9.833, 22.355], [8.286, 1.271, 20.097], [0.317, 1.08, 22.828], [4.853, 9.044, 14.856], [5.574, 4.579, 22.836], [5.891, 7.872, 20.68], [2.984, 2.829, 23.932], [1.686, 4.585, 24.31], [5.731, 1.7, 14.632], [6.987, 6.324, 22.353], [3.466, 2.474, 16.383], [7.28, 9.914, 20.206], [4.457, 2.83, 22.541], [4.456, 9.832, 22.55], [9.708, 6.333, 22.545], [1.685, 1.08, 24.3], [9.382, 4.585, 24.361], [1.856, 9.832, 20.261], [3.73, 6.178, 19.463], [8.237, 6.33, 23.938], [5.572, 1.082, 22.839], [9.38, 1.076, 24.356], [8.236, 2.831, 23.943], [0.524, 9.714, 18.666], [1.732, 2.834, 22.348], [1.705, 2.725, 20.221], [4.642, 4.579, 18.628], [6.987, 2.83, 22.356], [3.484, 3.198, 19.502], [9.708, 2.834, 22.552], [0.476, 0.96, 20.661], [9.912, 0.982, 18.823], [9.702, 9.83, 22.54], [6.941, 8.08, 24.306], [9.238, 8.987, 14.539], [1.732, 9.827, 22.347], [1.736, 6.329, 22.348], [7.11, 2.932, 20.159], [7.32, 6.305, 20.21], [4.126, 1.084, 24.36], [4.455, 8.175, 19.193], [2.984, 6.329, 23.936], [9.053, 6.262, 18.801], [4.394, 1.054, 19.297], [1.897, 6.547, 20.296], [2.935, 4.918, 17.41], [8.482, 4.551, 20.552], [9.485, 8.244, 16.738], [0.323, 4.584, 22.833], [8.101, 3.516, 15.568], [1.689, 8.082, 24.305], [6.319, 5.966, 18.43], [0.516, 8.054, 20.661], [8.235, 9.829, 23.936], [6.938, 1.084, 24.315], [7.275, 5.022, 16.682], [7.328, 1.355, 16.852], [4.128, 4.576, 24.355], [0.321, 8.084, 22.83], [5.57, 8.081, 22.836], [8.328, 8.125, 20.115], [5.821, 1.181, 20.756], [5.815, 4.551, 20.573], [1.718, 1.636, 18.276], [5.701, 2.548, 18.586], [3.073, 8.216, 20.674], [10.227, 7.244, 14.245], [9.699, 8.256, 18.544], [9.594, 3.372, 13.292], [1.035, 3.009, 15.108], [3.94, 9.525, 16.28], [8.586, 9.904, 18.549], [6.611, 6.541, 15.64], [4.785, 0.458, 17.031], [1.044, 4.715, 20.569], [1.956, 6.582, 15.258], [1.098, 5.098, 13.341], [10.108, 1.657, 16.902], [3.279, 9.866, 18.838], [9.508, 4.488, 18.935], [5.652, 2.062, 16.444], [1.484, 5.83, 16.919], [2.414, -0.072, 15.913], [10.323, 2.976, 19.321], [5.554, 4.066, 16.664], [2.982, 1.038, 20.701], [8.713, 1.867, 15.825], [1.842, 1.719, 16.393], [8.97, 0.509, 14.799], [7.444, 8.514, 14.028], [5.97, 7.699, 14.499], [1.186, 7.052, 18.343]]}, "run_times": ["melt and quench of 2 cells with the learned potential PET-MAD, 64 runs (170 atoms): 2,487 to 5,472 s each on 4 vCPUs (AMD EPYC, Intel Xeon).", "r²SCAN relaxation, 128 runs (170 atoms): 121 to 1,749 s each on 16 vCPUs (AMD EPYC, Intel Xeon).", "HSE06 single point, 4 runs (170 atoms): 461 to 986 s each on 16 vCPUs (AMD EPYC, Intel Xeon)."]}